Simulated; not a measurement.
{"formula": "Y4In3Ga", "space_group": "P4/mmm", "property": "optical response and colour of a metal", "method": {"name": "r²SCAN", "program": "dft", "known_error": "In our tests on 21 metals, its reflectance near 633 nm missed the measured one by 4 percentage points in the median, but by 19 to 28 in copper, TiN and AuAl₂, and in an earlier test by 38 in VN."}, "notes": ["The spectrum is that of independent particles, without local fields or spin–orbit coupling. The free electrons' damping isn't calculated, but taken as 0.1 eV. The transitions between bands are smeared by 0.1 eV, and their lifetimes, which would smooth peaks and dips, are left out.", "A reflectance is a flat surface's at normal incidence, and the colour is that of its mirror reflection in daylight. They and ε are means over polarisations. The film is free-standing and has that mean ε, and the sunlight is AM1.5G. The sphere is far smaller than the wavelength, and a value for a range is a mean over photon energy.", "The lowest plasmon is taken as the first energy at which ε₁ rises through zero with an ε₂ under 2, or under 5 if that zero is sharp. The strongest peak of energy loss can lie far higher. Over 8 eV ε₁ often grazes zero, so the plasmon can be many eV wide, and another zero could have counted. Its energy hasn't been tested against measurement."], "caution": "The crystal's structure or ground state is in some doubt; see the notes after the results.", "structure": {"cell": {"a": 3.664, "c": 15.194}, "sites": [["Y", "2g", 0, 0, 0.129], ["Y", "2g", 0, 0, 0.386], ["In", "1c", 0.5, 0.5, 0], ["In", "2h", 0.5, 0.5, 0.257], ["Ga", "1d", 0.5, 0.5, 0.5]], "relaxed_in": "r²SCAN", "starting_structure": "a calculated one from the Alexandria database"}, "values": {"unscreened_plasma_energy_of_free_electrons_eV": 3.57, "least_unscreened_plasma_energy_over_polarisations_eV": 3.12, "polarisation_of_plasmon_and_onset": "across c", "lowest_plasmon_eV": 12.73, "interband_onset_eV": null, "reflectance_percent": {"450 nm": 63, "550 nm": 60, "633 nm": 60, "650 nm": 60}, "permittivity_at_633_nm": {"ε1": -3.0, "ε2": 27}, "interband_ε2": {"0.5 eV": 19, "0.75 eV": 33, "1 eV": 31, "1.25 eV": 42, "1.5 eV": 33, "2 eV": 26, "3 eV": 12, "5 eV": 5.6}, "plasmonic_quality_−ε1/ε2_at_633_nm": 0.11, "colour_CIELAB": {"L*": 82, "a*": 0, "b*": -2, "C*": 2}, "sunlight_absorbed_by_an_opaque_piece_percent": 39, "daylight_through_a_10_nm_film_percent": 18, "width_of_hyperbolic_range_eV": 0.0, "absorption_of_a_small_sphere_in_water_um2_per_um3": {"400 to 700 nm": 14, "700 to 1350 nm": 3.9}, "mean_interband_ε2_from_800_to_2500_nm": 33}, "ground_state": {"method": "r²SCAN", "program": "dft", "energy_above_hull_meV_per_atom": 48, "magnetic_order": "none"}, "notes_on_the_results": {"notes": ["The free electrons' plasma energy is 3.57 eV (3.8 across c and 3.1 along c). The plasmon is given for light polarised across c, where the crystal conducts best. That polarisation's ε₁ first rises through zero at 0.57 eV, but with an ε₂ of 18 that is too damped to count as a plasmon. The lowest zero that is sharp, or has little loss, is the plasmon at 12.73 eV.", "Up to 8 eV, the mean ε₂ of the transitions between bands has local peaks of 42 at 1.2 eV and 7.2 at 6.0 eV. For light polarised across c, the ε₂ of the transitions between bands is already over 1 at 0.3 eV, the lowest energy that is looked at, so no onset is given. A clear window, in which it stays under 1 just above the plasmon, is looked for only where the plasmon lies under 5 eV.", "The absorption of a small sphere of it in water has no strong, clear peak between 0.5 and 5 eV, but rises to 84 μm² per μm³ by 5 eV. The sphere's plasmon needs ε₁ near −3.5 and a small ε₂.", "From 1.40 eV to 1.59 eV, ε₁ is negative for one polarisation and positive for another. But to count as hyperbolic it has to be larger in size than ε₂ in both, and no such range is 0.05 eV wide. Within that stretch it comes nearest at 1.47 eV, where ε is 1.3 + 36i across c and −1.1 + 30i along c.", "The remaining notes are on the crystal's structure and ground state.", "Started from a learned potential's guess instead, DFT relaxes the crystal into another form, with space group P4/mmm and 25.46 Å³ per atom, which is 5 meV per atom lower.", "Another structure of this formula, one built by analogy with a form of Y₄GaGe₃, in space group Pmm2, lies 31 meV per atom below the crystal."]}, "run_times": {"this_property": ["r²SCAN single point with independent-particle optics (8 atoms, 288 k-points, 127 bands, k·p interpolation between the k-points): 1.8 min on 4 vCPUs (Intel Xeon)."]}}